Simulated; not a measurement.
{"formula": "CmBO3", "space_group": "Pnma", "property": "relaxed structure and formation energy", "method": {"name": "r²SCAN", "program": "dft", "known_error": "On compounds of Pa to Cm in our tests, with or without rVV10, it missed over 50 measured formation enthalpies by 0.07 to 0.08 eV per atom and 147 volumes by 2.2% on average."}, "notes": ["DFT took every step of the relaxation. No distortion of lower symmetry was looked for, except any that an order of spins or orbitals brings, so the crystal may be unstable against one.", "The values with spin–orbit coupling rest on a further run, with no atom moved and the spins started along c. All the others leave it out. With Pa to Cm we haven't tested the coupling's effect on the formation energy against measurement, and it can differ much between functionals and between programs.", "The hull is built from a list of measured and predicted phases of these elements, in the same method. Most of those were relaxed by a learned potential and then loosely by DFT, which in a few left the potential's cell as it was.", "In our tests the cohesive energies of Th to Cm missed by up to 1 eV per atom.", "The density takes Cm's mass number as 247.", "A label such as O1 counts that element's sites, in the structure's order.", "Nearly all the compounds of Cm from which the hull is built are copies of like elements' compounds, so a missing competing phase is likelier than usual.", "Curium has no stable isotope, so this crystal is radioactive.", "The gap in r²SCAN is typically 20 to 30% too narrow, by our tests.", "With spin–orbit coupling a gap in r²SCAN is usually too narrow, so it needn't be nearer the real one than the gap without.", "r²SCAN can choose the wrong magnetic order, or give one to a crystal that really has none."], "caution": "Some of these results are doubtful; see the notes after them.", "structure": {"cell": {"a": 5.714, "b": 5.046, "c": 8.06}, "sites": [["Cm", "4c", 0.2422, 0.25, 0.0856], ["B", "4c", 0.0816, 0.25, 0.7373], ["O", "4c", 0.0971, 0.25, 0.5684], ["O", "8d", 0.0865, 0.0157, 0.8237]], "relaxed_in": "r²SCAN", "before_relaxation": {"source": "a guess, made by putting other elements into another crystal's structure, with its cell estimated from like compounds, by learned potentials and a fit to DFT's volumes", "space_group": "Pnma", "cell": {"a": 5.718, "b": 5.044, "c": 8.094}, "sites": [["Cm", "4c", 0.244, 0.25, 0.0865], ["B", "4c", 0.0859, 0.25, 0.7398], ["O", "4c", 0.0958, 0.25, 0.5712], ["O", "8d", 0.094, 0.0153, 0.826]]}}, "values": {"formation_energy_eV_per_atom": -3.181, "energy_above_hull_meV_per_atom": 7, "cohesive_energy_eV_per_atom": 6.88, "band_gap_eV": 3.71, "gap_is_direct": false, "least_direct_gap_eV": 3.76, "density_g_per_cm3": 8.74, "volume_Å3_per_atom": 11.62, "magnetic_order": "antiferromagnetic", "kind_of_order_is_decided_in_this_method": true, "net_moment_μB_per_formula_unit": 0.0, "formation_energy_with_spin_orbit_eV_per_atom": -3.16, "band_gap_with_spin_orbit_eV": 3.39, "dimensions_of_bonding": 3, "is_polar": false, "nearest_neighbours_Å": {"B–O": 1.36, "Cm–O": 2.38}, "neighbours": {"Cm": "9 O at 2.38 to 2.69 Å", "B": "3 O (1 at 1.36 and 2 at 1.37 Å)", "O1": "1 B at 1.36 Å and 3 Cm (1 at 2.38 and 2 at 2.69 Å)", "O2": "1 B at 1.37 Å and 3 Cm (1 at 2.42, 1 at 2.54 and 1 at 2.58 Å)"}, "shortest_distances_of_other_pairs_Å": {"Cm–B": 2.95, "Cm–Cm": 3.9}, "lowest_mixture_of_other_formulas": [{"formula": "Cm2B4O9", "space_group": "P-1", "share_of_atoms": 0.75, "formation_energy_eV_per_atom": -3.004, "structure_is_by_analogy": true}, {"formula": "Cm2O3", "space_group": "Ia-3", "share_of_atoms": 0.25, "formation_energy_eV_per_atom": -3.499, "structure_is_by_analogy": true}], "energy_above_that_mixture_meV_per_atom": -53}, "notes_on_the_results": {"notes": ["Through its 9 O, Cm shares edges with 6 Cm and 3 B, and corners with 6 Cm and 3 B. Through its 3 O, B shares edges with 3 Cm, and corners with 3 Cm.", "The formation energy is relative to antiferromagnetic distorted double hcp Cm, α-rhombohedral B and O₂ molecules.", "The crystal lies 7 meV per atom above another structure of this formula, one built by analogy with a form of GdBO₃, in space group C2/c. That structure has a formation energy of −3.188 eV per atom and 11.9 Å³ per atom, and is listed with 30 atoms in its primitive cell. On its own mesh of k-points, that structure's gap is 3.9 eV in r²SCAN (a full calculation may find another magnetic order, and a gap that differs by about 1 eV).", "The relaxed crystal is itself among the listed phases, one built by analogy with a form of CeBO₃.", "In rougher runs, whose k-points may differ, another magnetic order lies only 1.0 meV per Cm above the one that is given, and has a gap in r²SCAN that is about 0.4 eV wider.", "The band gap is indirect, from the zone-boundary point k = (0.5, 0, 0) to Γ. The least direct gap lies at the zone-boundary point k = (0.5, 0, 0). Here k is in the reciprocal axes of the conventional cell."]}, "run_times": {"relaxation_and_ground_state": ["r²SCAN single point, 11 runs (spin-polarised): from 25 s (20 atoms, 24 k-points, light settings) to 42 s (40 atoms, 12 k-points, light settings) on 4 vCPUs (Intel Xeon), summing to 5.7 min.", "r²SCAN single point, 6 runs (spin-polarised): from 12 s (40 atoms, 16 k-points, light settings) to 48 s (20 atoms, 180 k-points) on 16 vCPUs, summing to 2.6 min.", "r²SCAN relaxation (20 atoms, 36 k-points, spin-polarised, 8 steps): 45 s on 16 vCPUs (AMD EPYC).", "r²SCAN single point with band energies, 3 runs (20 atoms, 180 k-points, spin-polarised): from 30 s (bands at 7 k-points) to 75 s (bands at 72 k-points) on 16 vCPUs, summing to 2.4 min.", "r²SCAN single point with band energies (20 atoms, 24 k-points, bands at 14 k-points, spin-polarised): 56 s on 4 vCPUs (Intel Xeon).", "r²SCAN+SOC single point with band energies, 2 runs (20 atoms, 24 k-points): 65 s (bands at 14 k-points) and 4.6 min (with a search for the band edges over many further k-points) on 16 vCPUs (AMD EPYC).", "Together these used 3.5 vCPU-hours."]}}